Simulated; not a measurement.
{"material": "amorphous SiO₂/largely crystalline HfO₂ with an oxide layer of 75% Tc and 25% Zr", "family": "dipole layers between amorphous silica and largely crystalline hafnia", "design": {"dopant": "Tc", "codopant": "Zr", "share": 25}, "added_cations_1e14_per_cm2": {"Tc": 5.44, "Zr": 1.81}, "method": "Learned potentials made this structure. NEP89 quenched the two films, and PET-MAD relaxed them, and then, with every mass set to 25 u, melted the middle of the stack at 5000 K, held it at 3200 K for 4.5 ps, cooled it to 1400 K in 9 ps and then to 100 K, and relaxed it. r²SCAN at 500 eV (PAW, Γ point, dipole correction) then relaxed it for up to 12 steps, towards 0.12 eV/Å. Atoms tagged 0 stayed where the potentials put them, and those tagged 2 moved as one body. The undoped stacks' and crystalline oxides' values were calculated beforehand in the DFT code, with the same PAW files. A threshold shift is the vacuum step of a blank, which is the same stack with a layer of HfO₂, less this stack's. In trials with Tc alone, no chain of bonds joined the silica to the hafnia in 8 of 11 cells. The shift of such a cell is that of two separate faces with the oxide between them, and not of a bonded gate stack.", "check_against_measurements": "This method missed its check: for six elements, differences between mean shifts were 0.32 V off, where 0.25 was allowed and predicting no change gives 0.44. That supports a large change's direction, and not its size. The other quantities are unchecked. No measured shift was compared for Tc. No measured shift was compared for Zr.", "limits": "There is no silicon channel, gate metal or fixed charge, and the layer was put at the interface by hand. The potentials have no explicit long-range electrostatics. PET-MAD's energies favour large dipoles more than r²SCAN's do, so it probably exaggerates differences between layers. The slab's free faces can set its gap. The melt's height is fixed by an assumed volume for each oxide, which the added thickness mostly repeats.", "note": "This is one small glass. Its step scatters from glass to glass by 0.6 to 1.2 V, depending on the layer, so only the mean of many is a prediction. A state's shares are as the DFT code divides it among the atoms, and another division would give other shares.", "zero_of_the_shifts": "The blank only adds HfO₂ to HfO₂, which should shift nothing, yet its vacuum step lies 0.26 ± 0.05 V from that of the stack with no layer, for an unknown cause. So the zero of these shifts is unsure by about that much, and those from the blank were mostly more negative than the measured ones. This layer's mean shift is negative from the blank and positive from the stack with no layer, so the calculation doesn't show which way it moves a threshold.", "r2SCAN": {"vacuum_step_hafnia_less_silica_eV": -0.902, "slab_gap_eV": 1.045, "highest_filled_state_shares": {"Si": 0.0, "O": 0.96, "Hf": 0.04, "Tc": 0.0, "Zr": 0.0}, "lowest_empty_state_shares": {"Si": 0.0, "O": 0.46, "Hf": 0.04, "Tc": 0.5, "Zr": 0.0}, "threshold_shift_V": -0.624, "largest_force_left_eV_per_angstrom": 0.475, "dopants": {"Tc": {"effective_coordination_number": 3.97, "oxygen_bond_angstrom": 1.73, "share_of_its_oxygens_on_Si": 0.08, "share_of_its_oxygens_on_Hf": 0.52}, "Zr": {"effective_coordination_number": 4.16, "oxygen_bond_angstrom": 2.003, "share_of_its_oxygens_on_Si": 0.56, "share_of_its_oxygens_on_Hf": 0.33}}, "Si_O_Si_bridges": 44, "oxygens_on_one_Si": 8, "O_O_bonds": 0}, "structure_from_the_learned_potentials": {"cell_angstrom": [10.5, 10.5, 32.0], "elements": "Si Si O O Si O Si O Si Si O O O O O O Si O O Si O O Si O O O O O Si O O O O Si O O Si Si O O Si O Si Si O O Si Si O O O O O O Si O O O O O O O Si O O Si O Si Si O O Si O O O Hf Hf O Hf Hf O Hf Hf O O O O O O Hf O O O O O O O O O Hf Hf O O O Hf Hf O O O Hf O O O O Hf O Hf O O Hf Hf O Hf Hf Hf Hf O O O O O Hf O Hf O O O O O Hf O O O Hf O O O Tc Tc O O O Tc O O Zr O O Tc Zr O O O O Tc O O O O O O O O Tc O O O", "tags": "101011110001111000100001101100000001100111100011101010011100011000010001112212221112122122111221222121121112122221211122121121211122221121211122111111111111111111111111111111111", "positions_angstrom": [[10.337, 5.017, 10.941], [3.743, 7.962, 6.364], [9.125, 8.165, 13.617], [6.683, 7.696, 8.26], [9.151, 9.312, 12.42], [1.27, 7.918, 9.659], [6.072, 9.764, 12.199], [2.718, 5.629, 9.433], [7.82, 4.75, 7.418], [2.595, 2.684, 7.694], [5.491, 1.182, 6.531], [10.391, 10.242, 12.838], [4.705, 5.631, 12.522], [5.093, 0.37, 12.912], [5.983, 9.927, 10.588], [7.615, 5.301, 8.936], [2.109, 6.927, 8.674], [10.08, 1.79, 8.53], [6.274, 6.71, 10.701], [6.416, 6.373, 9.144], [4.412, 10.348, 8.493], [3.906, 3.559, 8.013], [4.159, 0.345, 6.957], [7.666, 9.962, 12.537], [5.532, 8.292, 12.603], [9.396, 4.462, 7.254], [3.967, 2.887, 12.738], [4.162, 1.266, 10.687], [6.806, 7.455, 6.648], [1.114, 6.364, 7.542], [6.284, 1.548, 9.027], [2.072, 2.208, 9.13], [2.573, 7.153, 5.512], [4.028, 4.717, 9.134], [5.128, 5.672, 8.481], [0.217, 3.88, 9.892], [10.132, 7.852, 9.741], [6.64, 1.864, 7.462], [7.368, 5.939, 6.392], [2.703, 5.2, 14.349], [0.816, 1.042, 12.561], [9.226, 4.501, 11.96], [10.232, 2.57, 15.086], [9.496, 8.738, 6.72], [3.752, 9.564, 6.064], [1.523, 3.654, 7.021], [3.9, 1.318, 12.286], [0.563, 2.326, 9.682], [4.586, 4.062, 10.49], [0.493, 5.216, 5.325], [7.146, 6.296, 13.193], [6.892, 3.44, 7.185], [2.416, 0.753, 12.651], [9.544, 8.254, 8.281], [1.056, 6.641, 5.95], [9.836, 6.323, 10.156], [9.466, 8.741, 10.933], [0.431, 1.526, 11.065], [3.296, 7.754, 7.929], [2.926, 1.389, 6.803], [8.011, 1.134, 7.064], [0.374, 2.118, 13.659], [4.91, 4.052, 12.078], [10.473, 7.84, 5.767], [5.292, 7.533, 6.032], [9.605, 1.288, 7.036], [10.063, 10.273, 6.655], [5.215, 0.535, 9.705], [0.107, 3.94, 6.316], [7.954, 8.522, 6.178], [10.096, 2.412, 5.928], [5.897, 6.745, 12.287], [9.322, 0.605, 19.065], [5.135, 6.675, 20.659], [1.863, 4.081, 24.858], [8.582, 0.58, 26.24], [9.158, 9.139, 19.369], [4.581, 7.586, 24.665], [3.336, 0.582, 26.25], [5.996, 2.332, 25.14], [1.378, 0.717, 21.143], [9.597, 5.619, 19.111], [1.502, 3.056, 20.897], [9.833, 4.084, 24.654], [0.249, 2.536, 22.701], [9.832, 0.583, 24.658], [4.632, 2.336, 26.616], [8.347, 1.248, 22.171], [4.581, 0.586, 24.662], [0.749, 5.832, 25.14], [5.04, 9.268, 17.124], [5.798, 5.502, 23.095], [5.782, 2.366, 22.979], [9.83, 7.583, 24.655], [1.862, 7.584, 24.86], [9.656, 3.762, 18.092], [9.88, 2.335, 26.614], [7.44, 9.333, 26.664], [7.439, 5.828, 26.669], [6.856, 5.667, 21.243], [5.996, 9.332, 25.142], [5.218, 7.36, 15.137], [4.955, 6.472, 17.641], [2.189, 2.332, 26.675], [10.346, 7.539, 22.248], [10.311, 0.437, 22.384], [2.73, 7.67, 16.264], [2.19, 9.333, 26.674], [0.627, 9.296, 23.105], [3.334, 7.582, 26.252], [7.111, 0.582, 24.848], [4.582, 4.09, 24.664], [1.861, 0.582, 24.862], [2.47, 4.69, 20.145], [0.749, 2.332, 25.144], [10.347, 4.28, 20.69], [8.833, 1.919, 17.769], [2.159, 8.024, 21.39], [9.881, 9.328, 26.614], [8.585, 7.579, 26.241], [9.484, 4.369, 22.539], [7.438, 2.33, 26.663], [2.296, 9.615, 20.168], [1.125, 7.762, 17.68], [0.748, 9.332, 25.143], [5.733, 0.048, 18.596], [7.112, 4.082, 24.85], [7.731, 3.91, 21.779], [8.941, 3.504, 14.781], [6.102, 10.185, 22.374], [7.108, 7.58, 24.856], [3.334, 4.082, 26.251], [9.88, 5.83, 26.611], [8.584, 4.08, 26.239], [0.515, 5.789, 22.993], [9.384, 9.383, 21.362], [4.631, 5.833, 26.626], [1.482, 2.44, 19.031], [2.188, 5.833, 26.671], [3.222, 6.545, 20.439], [2.796, 7.772, 18.901], [8.054, 9.169, 15.986], [4.633, 9.335, 26.621], [5.994, 5.83, 25.147], [4.386, 1.562, 17.617], [0.938, 3.309, 15.873], [3.244, 5.691, 22.568], [1.539, 6.04, 13.49], [9.086, 7.975, 15.435], [6.922, 1.482, 17.685], [10.293, 7.169, 20.274], [1.977, 7.651, 13.335], [4.995, 3.166, 17.266], [7.186, 9.358, 19.159], [5.789, 3.374, 15.782], [7.936, 4.493, 13.388], [1.203, 5.326, 11.828], [3.086, 3.045, 22.428], [6.633, 1.23, 21.952], [1.451, 3.846, 17.674], [4.093, 10.215, 19.728], [0.929, 5.782, 17.944], [3.48, 4.089, 17.175], [8.382, 6.473, 15.726], [4.283, 4.346, 22.689], [8.577, 6.334, 22.22], [6.203, 1.473, 20.318], [6.424, 3.631, 12.472], [0.083, 5.939, 14.36], [9.688, 1.393, 16.069], [9.51, 7.6, 17.924], [0.268, 8.342, 15.822], [5.07, 4.163, 21.174], [4.466, 7.686, 16.592], [0.809, 9.407, 18.805], [7.734, 5.816, 19.484], [5.882, 3.86, 18.512]]}, "structure_after_r2SCAN": {"cell_angstrom": [10.5, 10.5, 32.0], "elements": "Si Si O O Si O Si O Si Si O O O O O O Si O O Si O O Si O O O O O Si O O O O Si O O Si Si O O Si O Si Si O O Si Si O O O O O O Si O O O O O O O Si O O Si O Si Si O O Si O O O Hf Hf O Hf Hf O Hf Hf O O O O O O Hf O O O O O O O O O Hf Hf O O O Hf Hf O O O Hf O O O O Hf O Hf O O Hf Hf O Hf Hf Hf Hf O O O O O Hf O Hf O O O O O Hf O O O Hf O O O Tc Tc O O O Tc O O Zr O O Tc Zr O O O O Tc O O O O O O O O Tc O O O", "tags": "101011110001111000100001101100000001100111100011101010011100011000010001112212221112122122111221222121121112122221211122121121211122221121211122111111111111111111111111111111111", "positions_angstrom": [[10.274, 5.017, 11.012], [3.743, 7.962, 6.364], [9.156, 8.174, 13.509], [6.683, 7.696, 8.26], [9.166, 9.369, 12.375], [1.269, 7.909, 9.658], [6.079, 9.747, 12.194], [2.72, 5.631, 9.436], [7.82, 4.75, 7.418], [2.595, 2.684, 7.694], [5.491, 1.182, 6.531], [10.358, 10.331, 12.86], [4.765, 5.605, 12.492], [5.1, 0.351, 12.909], [5.956, 9.893, 10.584], [7.615, 5.301, 8.936], [2.109, 6.927, 8.674], [10.08, 1.79, 8.53], [6.312, 6.725, 10.701], [6.416, 6.373, 9.144], [4.412, 10.348, 8.493], [3.906, 3.559, 8.013], [4.159, 0.345, 6.957], [7.67, 9.993, 12.499], [5.589, 8.266, 12.643], [9.396, 4.462, 7.254], [3.983, 2.879, 12.74], [4.184, 1.273, 10.687], [6.806, 7.455, 6.648], [1.114, 6.364, 7.542], [6.284, 1.548, 9.027], [2.072, 2.208, 9.13], [2.573, 7.153, 5.512], [4.028, 4.717, 9.134], [5.128, 5.672, 8.481], [0.18, 3.88, 9.957], [10.132, 7.86, 9.744], [6.64, 1.864, 7.462], [7.368, 5.939, 6.392], [2.889, 5.495, 14.267], [0.846, 1.066, 12.527], [9.186, 4.522, 12.059], [10.506, 2.792, 14.992], [9.496, 8.738, 6.72], [3.752, 9.564, 6.064], [1.523, 3.654, 7.021], [3.914, 1.308, 12.282], [0.559, 2.34, 9.681], [4.575, 4.044, 10.478], [0.493, 5.216, 5.325], [7.181, 6.246, 13.218], [6.892, 3.44, 7.185], [2.434, 0.733, 12.628], [9.544, 8.254, 8.281], [1.056, 6.641, 5.95], [9.814, 6.35, 10.228], [9.507, 8.832, 10.885], [0.443, 1.488, 11.026], [3.296, 7.754, 7.929], [2.926, 1.389, 6.803], [8.011, 1.134, 7.064], [0.496, 2.241, 13.556], [4.938, 4.022, 12.051], [10.473, 7.84, 5.767], [5.292, 7.533, 6.032], [9.605, 1.288, 7.036], [10.063, 10.273, 6.655], [5.222, 0.527, 9.706], [0.107, 3.94, 6.316], [7.954, 8.522, 6.178], [10.096, 2.412, 5.928], [5.956, 6.723, 12.29], [9.531, 1.287, 19.005], [5.431, 7.373, 20.279], [2.114, 4.748, 24.404], [8.834, 1.247, 25.786], [9.463, 9.751, 19.034], [4.833, 8.253, 24.211], [3.587, 1.249, 25.796], [6.248, 2.999, 24.685], [1.654, 1.345, 20.703], [9.859, 6.172, 18.677], [1.798, 3.667, 20.48], [10.085, 4.751, 24.2], [0.52, 3.179, 22.259], [10.084, 1.25, 24.204], [4.883, 3.003, 26.162], [8.578, 1.843, 21.792], [4.833, 1.253, 24.208], [1.001, 6.499, 24.686], [5.297, 9.444, 16.964], [6.049, 6.122, 22.635], [6.066, 2.918, 22.5], [10.082, 8.25, 24.201], [2.114, 8.251, 24.406], [9.948, 4.334, 17.748], [10.132, 3.002, 26.16], [7.692, 10.0, 26.21], [7.691, 6.495, 26.215], [7.182, 6.343, 20.814], [6.248, 9.999, 24.688], [5.496, 7.299, 15.334], [4.689, 6.678, 17.788], [2.441, 3.0, 26.221], [10.72, 8.202, 21.78], [10.582, 1.08, 21.932], [2.971, 8.062, 15.866], [2.442, 10.0, 26.22], [0.953, 9.969, 22.64], [3.586, 8.25, 25.797], [7.363, 1.249, 24.394], [4.833, 4.757, 24.21], [2.113, 1.25, 24.407], [2.786, 5.25, 19.62], [1.0, 2.999, 24.689], [10.672, 4.926, 20.266], [9.115, 2.486, 17.57], [2.368, 8.588, 20.846], [10.132, 9.996, 26.16], [8.837, 8.246, 25.787], [9.774, 5.035, 22.102], [7.69, 2.997, 26.209], [2.543, 10.237, 19.7], [1.329, 8.372, 17.243], [1.0, 9.999, 24.689], [6.011, 0.5, 18.193], [7.364, 4.749, 24.395], [8.028, 4.592, 21.347], [9.128, 3.635, 14.833], [6.425, 10.595, 22.162], [7.36, 8.247, 24.402], [3.586, 4.749, 25.796], [10.132, 6.497, 26.157], [8.836, 4.747, 25.785], [0.807, 6.446, 22.545], [9.617, 9.965, 21.017], [4.883, 6.5, 26.172], [1.762, 3.013, 18.625], [2.44, 6.5, 26.216], [3.572, 7.131, 19.874], [3.066, 8.52, 18.395], [8.112, 9.43, 15.692], [4.885, 10.002, 26.166], [6.246, 6.497, 24.693], [4.775, 1.825, 16.897], [1.219, 3.684, 15.596], [3.522, 6.316, 21.976], [1.66, 6.237, 13.403], [9.218, 8.222, 15.363], [7.197, 1.996, 17.321], [10.499, 7.842, 19.781], [2.104, 7.804, 12.997], [5.392, 3.458, 16.733], [7.506, 9.866, 18.719], [6.292, 3.876, 15.314], [7.847, 4.415, 13.49], [1.163, 5.339, 11.886], [3.387, 3.66, 22.014], [6.879, 1.64, 21.632], [1.813, 4.422, 17.296], [4.355, 10.836, 19.305], [1.213, 6.382, 17.53], [3.845, 4.299, 16.617], [8.58, 6.714, 15.773], [4.57, 4.987, 22.192], [8.89, 6.998, 21.748], [6.483, 1.785, 19.981], [6.446, 3.558, 12.387], [0.317, 6.292, 14.433], [10.135, 1.66, 16.109], [9.724, 8.173, 17.471], [0.422, 8.836, 15.434], [5.356, 4.801, 20.69], [4.573, 7.89, 16.586], [1.0, 10.042, 18.364], [7.978, 6.336, 19.019], [6.051, 4.157, 18.104]]}, "run_times": ["melt and quench of 2 cells with the learned potential PET-MAD, 64 runs (177 atoms): 2,389 to 5,946 s each on 4 vCPUs (AMD EPYC, Intel Xeon).", "r²SCAN relaxation, 128 runs (177 atoms): 175 to 1,146 s each on 16 vCPUs (AMD EPYC, Intel Xeon).", "HSE06 single point, 2 runs (177 atoms): 829 to 1,433 s each on 16 vCPUs (AMD EPYC, Intel Xeon)."]}